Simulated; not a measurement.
{"formula": "K2AgCu2Cl6", "space_group": "C2/m", "property": "orbital make-up of the electronic states", "method": {"name": "r²SCAN+U+rVV10 (U = 3 eV on Cu), with Löwdin's projections of the states", "program": "our DFT code", "known_error": "In our tests on eleven compounds of Cr to Ni, VASP's U, which acts on other orbitals than our DFT code's, gave the d states 1 to 9 points more of the valence edge, in one made the lowest empty state another band's, and moved the d states' centre up by up to 0.4 eV and the anion's p down by up to 0.6 in the five where those were compared, while another choice of orbitals often changes a share by 10 to 60% of itself."}, "notes": ["Our DFT code projects the states on free atoms' orbitals, made orthogonal by Löwdin's method, and our own script averages over energy, so counts and shares are approximate.", "A shell's centre is the mean energy of the middle 80% of its filled states, over all its element's atoms, and its marks are the means around their 10% and 90% points. Its count includes its share of the bonds, so a formally empty shell has one too.", "Energies are from the Fermi level, and states are counted down to −12 eV, or −17 for K 3p and Cl 3p. A shell may have gaps between its marks, so its centre is a mean and needn't be a level. Weight in a distant band can pull a mark far out, and the centre too.", "The U lowers the filled states of the shell that it acts on and raises the empty ones, so these figures depend on its size.", "Densities of states are of both spins, and are converged to about 5%, except beside narrow peaks and in dips. Those at the Fermi level are averaged over about 0.1 eV, so beside a steep edge they take in its tail.", "The empty d shell of K isn't projected on, though those of Ca, Sr and Ba are. So the other atoms' figures take in part of that weight, and can read up to about a fifth higher than they would beside one of those three.", "The rest of the states lies in shells that aren't named, such as most elements' outer s, or in no orbital, as between the atoms. Most metals' empty p shells aren't projected on, so their neighbours' counts and shares take in part of that weight."], "caution": "The crystal's structure or ground state is in some doubt; see the notes after the results.", "values": {"filled_shells": {"K 3p": {"electrons_per_atom": 6.0, "centre_eV": -12.74, "lower_mark_eV": -12.8, "upper_mark_eV": -12.7}, "Ag 4d": {"electrons_per_atom": 9.7, "centre_eV": -3.09, "lower_mark_eV": -4.8, "upper_mark_eV": -1.4}, "Cu 3d": {"electrons_per_atom": 9.7, "centre_eV": -2.06, "lower_mark_eV": -3.9, "upper_mark_eV": -0.7}, "Cl 3p": {"electrons_per_atom": 5.6, "centre_eV": -2.89, "lower_mark_eV": -4.7, "upper_mark_eV": -0.9}}, "states_at_the_fermi_level_per_eV_per_atom": 0.24, "mean_states_per_eV_per_atom_in_ranges_from_the_fermi_level": {"−1.5 to 0 eV": 0.91, "−0.3 to 0 eV": 0.3, "0 to 0.3 eV": 0.26, "0 to 1.5 eV": 0.061}, "shares_at_the_fermi_level_percent": {"Cl 3p": 51, "Cu 3d": 24, "Ag 4d": 22, "the rest": 3}, "states_at_the_fermi_level_per_eV_per_atom_of_its_element": {"Ag 4d": 0.56, "Cu 3d": 0.31, "Cl 3p": 0.22}}, "structure": {"cell": {"a": 12.971, "b": 6.902, "c": 6.859, "beta": 117.29}, "sites": [["K", "4i", 0.2312, 0, 0.6959], ["Ag", "2a", 0, 0, 0], ["Cu", "4i", 0.4411, 0, 0.2855], ["Cl", "4i", 0.2531, 0, 0.1665], ["Cl", "8j", 0.0523, 0.2508, 0.2953]], "relaxed_in": "r²SCAN+U+rVV10 (U = 3 eV on Cu)", "starting_structure": "a calculated one from the Alexandria database"}, "ground_state": {"method": "r²SCAN+U+rVV10", "program": "our DFT code", "energy_above_hull_meV_per_atom": 58, "magnetic_order": "none"}, "notes_on_the_results": {"notes": ["Within 1.5 eV of the Fermi level the density of states, per eV and atom and averaged over about 0.1 eV, is highest (1.74) at the lower end of that range. Within 1.5 eV of the Fermi level it is lowest (0.000) at the upper end of that range.", "The remaining notes are on the crystal's structure and ground state.", "The ground state's Fermi level lies about 0.4 eV below a gap of about 2.5 eV, with 1 hole between them for every 11 atoms.", "The crystal comes out as a metal with its U, which suits insulators: a U favours moments, and an order of charges or orbitals that would open a gap can be missed."]}, "run_times": {"this_property": ["Our DFT code, r²SCAN+U+rVV10 single point with density of states (11 atoms, 6×6×6 k-mesh, 1,584-point k-mesh for the density of states): 65 s on 16 vCPUs (Intel Xeon)."]}}